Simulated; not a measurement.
{"formula": "Mn2FeGaN", "space_group": "C2/m", "property": "relaxed structure and formation energy", "method": {"name": "r²SCAN", "program": "dft", "known_error": "On magnetic metals in our tests, it missed measured formation enthalpies by 0.08 eV per atom and volumes by 2% on average. Its competing phases and elements may have used any of our builds. Put on one zero, their energies agreed within 0.13 meV per atom in nine of ten, but about one magnetic run in fifty ended in another state."}, "notes": ["A learned potential took the relaxation's first steps, and DFT finished it. No distortion of lower symmetry was looked for, except any that an order of spins or orbitals brings, so the crystal may be unstable against one.", "The hull is built from a list of measured and predicted phases of these elements, in the same method. Most of those were relaxed by a learned potential and then loosely by DFT, which in a few left the potential's cell as it was.", "In our tests the cohesive energies of 22 transition metals missed by 0.4 eV per atom on average, and a compound carries its elements' errors in proportion.", "The states at the Fermi level are averaged over about 0.1 eV.", "Our list of phases has no other structure of this formula, so none was compared.", "r²SCAN can give a metal moments that are too large, or that the real one lacks, and can choose the wrong order."], "structure": {"cell": {"a": 5.597, "b": 5.556, "c": 3.855, "beta": 93.75}, "sites": [["Mn", "4e", 0.25, 0.25, 0], ["Fe", "2c", 0, 0, 0.5], ["Ga", "2d", 0, 0.5, 0.5], ["N", "2a", 0, 0, 0]], "relaxed_in": "r²SCAN", "before_relaxation": {"source": "a calculated one, made by putting other elements into a structure from the Materials Project or the Crystallography Open Database and relaxing it with the learned potential PET-OMat", "space_group": "P4/mmm", "cell": {"a": 3.778, "c": 3.788}, "sites": [["Mn", "2e", 0, 0.5, 0.5], ["Fe", "1a", 0, 0, 0], ["Ga", "1c", 0.5, 0.5, 0], ["N", "1b", 0, 0, 0.5]]}}, "values": {"formation_energy_eV_per_atom": -0.328, "energy_above_hull_meV_per_atom": 52, "cohesive_energy_eV_per_atom": 4.08, "band_gap_eV": 0.0, "states_at_fermi_level_per_eV_per_atom": 0.34, "unenhanced_sommerfeld_coefficient_mJ_per_K2_per_mol_of_atoms": 0.79, "density_g_per_cm3": 6.93, "volume_Å3_per_atom": 11.96, "magnetic_order": "antiferromagnetic", "kind_of_order_is_decided_in_this_method": true, "net_moment_μB_per_formula_unit": 0.0, "dimensions_of_bonding": 3, "is_polar": false, "nearest_neighbours_Å": {"Fe–N": 1.93, "Mn–N": 1.97, "Mn–Ga": 2.69}, "neighbours": {"Mn": "2 N at 1.97 Å (180° apart), 4 Ga (2 at 2.69 and 2 at 2.82 Å), 4 Fe (2 at 2.69 and 2 at 2.82 Å) and 4 Mn (2 at 2.78 and 2 at 2.80 Å)", "Fe": "2 N at 1.93 Å (180° apart), 8 Mn (4 at 2.69 and 4 at 2.82 Å) and 4 Ga (2 at 2.78 and 2 at 2.80 Å)", "Ga": "8 Mn (4 at 2.69 and 4 at 2.82 Å) and 4 Fe (2 at 2.78 and 2 at 2.80 Å) [cuboctahedron]", "N": "2 Fe at 1.93 Å and 4 Mn at 1.97 Å [NFe₂Mn₄ octahedron]"}, "shortest_distances_of_other_pairs_Å": {"Fe–Fe": 3.85, "Ga–Ga": 3.85}, "lowest_mixture_of_other_formulas": [{"formula": "Mn3N2", "space_group": "I4/mmm", "share_of_atoms": 0.467, "formation_energy_eV_per_atom": -0.585, "structure_is_from": "the Materials Project"}, {"formula": "Fe3Ga", "space_group": "Pm-3m", "share_of_atoms": 0.267, "formation_energy_eV_per_atom": -0.126, "structure_is_from": "the Materials Project"}, {"formula": "MnGa", "space_group": "P4/mmm", "share_of_atoms": 0.24, "formation_energy_eV_per_atom": -0.236, "structure_is_from": "the Materials Project"}, {"formula": "GaN", "space_group": "P6_3mc", "share_of_atoms": 0.027, "formation_energy_eV_per_atom": -0.653, "structure_is_from": "the Materials Project"}], "energy_above_that_mixture_meV_per_atom": 52}, "notes_on_the_results": {"notes": ["The crystal's relaxation began in space group P4/mmm with 5 atoms in the primitive cell, and didn't keep that symmetry.", "The formation energy is relative to antiferromagnetic δ-Mn (lower in r²SCAN than its usual form), ferromagnetic bcc Fe, α-Ga and N₂ molecules."]}, "run_times": {"relaxation_and_ground_state": ["r²SCAN single point, 2 runs (5 atoms, spin-polarised): 10 s (180 k-points) and 16 s (1,458 k-points) on 4 vCPUs.", "r²SCAN relaxation, 3 runs (5 atoms, spin-polarised): from 14 s (600 k-points, 6 steps) to 31 s (686 k-points, 8 steps) on 4 vCPUs (Intel Xeon), summing to 68 s.", "r²SCAN single point, 14 runs (spin-polarised, light settings): from 7 s (5 atoms, 504 k-points) to 16 s (10 atoms, 252 k-points) on 4 vCPUs (AMD EPYC), summing to 2.5 min.", "r²SCAN single point, 4 runs (10 atoms, spin-polarised): from 7 s (288 k-points, light settings) to 12 s (9×9×9 k-mesh) on 16 vCPUs (AMD EPYC), summing to 34 s.", "r²SCAN relaxation (10 atoms, 7×7×7 k-mesh, spin-polarised, 7 steps): 18 s on 16 vCPUs (AMD EPYC).", "r²SCAN relaxation (5 atoms, 600 k-points, spin-polarised, 7 steps): 19 s on 4 vCPUs (AMD EPYC).", "r²SCAN single point with band energies (10 atoms, 9×9×9 k-mesh, bands at 476 k-points, spin-polarised): 29 s on 16 vCPUs (AMD EPYC).", "Together these used 39 vCPU-minutes."]}}